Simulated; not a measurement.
{"material": "amorphous La₀.₉Sc₀.₁O₁.₀₉N₀.₂₇ on 4H-SiC", "family": "amorphous insulators on GaN and silicon carbide", "design": {"channel": "4H-SiC", "host": "La", "guest": "Sc", "share": 0.1, "nitrogen": 0.2}, "what": "one periodic stack of amorphous La₀.₉Sc₀.₁O₁.₀₉N₀.₂₇ and 4H-SiC(0001), with two interfaces", "formula": "La35Sc4C120H24N13O51Si120", "method": "Quenched from the melt with the learned potential PET-MAD, and partly relaxed in r²SCAN with the channel's inner planes held. The barriers use this stack's line-up, HSE06 edges for the channel, and dielectric-dependent PBE0 edges for the vibrating glass. The channel is two mirrored halves, whose backs are capped with hydrogen and face each other across a gap.", "check_against_measurements": {"summary": "Barriers for holes were compared with 18 photoemission values from three groups, mostly of simple oxides on GaN. A change of insulator within one group's values was 0.63 eV off, against 1.03 eV for predicting no change, but among the metal oxides alone it was hardly better than predicting no change. Barriers for electrons failed the same check (1.6 eV off, no better than no change), and oxynitrides, the interface's own dipole and the other properties are unchecked.", "properties": {"barrier for holes": {"bar": "missed, with an error in a change of 0.63 eV, where 0.5 was allowed and predicting no change gives 1.03", "least_change_taken_as_resolved": "0.65 eV"}}, "failed": {"barrier for electrons": "an error in a change of 1.63 eV, against a bar of 0.50 and 1.60 for predicting no change"}}, "known_limit": "Against 12 measured cases on GaN and SiC, ten of this method's conduction edges were within about 0.8 eV, as often high as low. MgO's was about 3 eV too low, and that of an oxide of Al and Ti 1.5 eV too high. So a change in the barrier for electrons between insulators was no better than predicting none.", "caveats": ["By our own rule, a cell is partly crystallised if its cations' strongest Bragg peak is over half a perfect crystal's. Glassy ones have 0.15 to 0.4 of it, and some lie between.", "The hybrid's gaps of these glasses can miss those of real films by about 2 eV either way. Silica's is 9.9 eV against a measured 8.9 (Afanas'ev and Stesmans, 2000), and MgO's barriers on GaN are 2.3 eV for holes and 0.1 for electrons, against a measured 1.2 and 2.8 (Supardan and colleagues, 2019)."], "quench_ps": 13.8, "partly_crystallised": false, "strongest_bragg_peak_of_the_cations": 0.324, "barriers_ev": {"electrons": -0.504, "holes": 0.844}, "r2scan_gap_at_one_k_point_ev": 1.403, "largest_force_left_ev_angstrom": 0.098, "structure_from_learned_potential": {"lattice_angstrom": [[9.228, 5.328, 0.0], [-9.228, 5.328, 0.0], [0.0, 0.0, 48.404]], "sites_fractional": [["Si", 0.9958, 0.4981, 0.5679], ["Si", 0.1665, 0.8352, 0.5671], ["Si", 0.0029, 0.002, 0.5683], ["Si", 0.1651, 0.3362, 0.5667], ["Si", 0.3348, 0.6713, 0.5669], ["Si", 0.3341, 0.1708, 0.5673], ["Si", 0.4973, 0.507, 0.5666], ["Si", 0.6686, 0.8344, 0.5618], ["Si", 0.5051, 0.0039, 0.5658], ["Si", 0.6654, 0.3385, 0.5661], ["Si", 0.8304, 0.6677, 0.5674], ["Si", 0.834, 0.1642, 0.5662], ["C", 0.1654, 0.6671, 0.5542], ["C", 0.3355, 0.0031, 0.554], ["C", 0.1669, 0.1686, 0.5538], ["C", 0.3311, 0.5035, 0.5532], ["C", 0.5007, 0.8357, 0.5525], ["C", 0.4982, 0.3378, 0.5536], ["C", 0.6662, 0.6667, 0.5523], ["C", 0.8372, 0.0008, 0.5528], ["C", 0.669, 0.171, 0.5532], ["C", 0.833, 0.5031, 0.5535], ["C", 0.9991, 0.8345, 0.5541], ["C", 0.9982, 0.3335, 0.5534], ["Si", 0.166, 0.6663, 0.5149], ["Si", 0.3335, 0.0007, 0.5147], ["Si", 0.1666, 0.1668, 0.5147], ["Si", 0.3326, 0.5004, 0.5144], ["Si", 0.4999, 0.8334, 0.5136], ["Si", 0.4993, 0.334, 0.5145], ["Si", 0.6667, 0.6664, 0.5137], ["Si", 0.8346, 0.0001, 0.5139], ["Si", 0.6672, 0.1678, 0.5143], ["Si", 0.8336, 0.5007, 0.5146], ["Si", 0.9998, 0.8335, 0.5149], ["Si", 0.9996, 0.3336, 0.5145], ["C", 0.1667, 0.5, 0.5012], ["C", 0.3333, 0.8333, 0.5012], ["C", 0.1667, 1.0, 0.5012], ["C", 0.3333, 0.3333, 0.5012], ["C", 0.5, 0.6667, 0.5012], ["C", 0.5, 0.1667, 0.5012], ["C", 0.6667, 0.5, 0.5012], ["C", 0.8333, 0.8333, 0.5012], ["C", 0.6667, 1.0, 0.5012], ["C", 0.8333, 0.3333, 0.5012], ["C", 0.0, 0.6667, 0.5012], ["C", 0.0, 0.1667, 0.5012], ["Si", 0.1667, 0.5, 0.4621], ["Si", 0.3333, 0.8333, 0.4621], ["Si", 0.1667, 1.0, 0.4621], ["Si", 0.3333, 0.3333, 0.4621], ["Si", 0.5, 0.6667, 0.4621], ["Si", 0.5, 0.1667, 0.4621], ["Si", 0.6667, 0.5, 0.4621], ["Si", 0.8333, 0.8333, 0.4621], ["Si", 0.6667, 1.0, 0.4621], ["Si", 0.8333, 0.3333, 0.4621], ["Si", 0.0, 0.6667, 0.4621], ["Si", 0.0, 0.1667, 0.4621], ["C", 0.1667, 0.6667, 0.4491], ["C", 0.3333, 0.0, 0.4491], ["C", 0.1667, 0.1667, 0.4491], ["C", 0.3333, 0.5, 0.4491], ["C", 0.5, 0.8333, 0.4491], ["C", 0.5, 0.3333, 0.4491], ["C", 0.6667, 0.6667, 0.4491], ["C", 0.8333, 0.0, 0.4491], ["C", 0.6667, 0.1667, 0.4491], ["C", 0.8333, 0.5, 0.4491], ["C", 0.0, 0.8333, 0.4491], ["C", 0.0, 0.3333, 0.4491], ["Si", 0.1667, 0.6667, 0.4101], ["Si", 0.3333, 0.0, 0.4101], ["Si", 0.1667, 0.1667, 0.4101], ["Si", 0.3333, 0.5, 0.4101], ["Si", 0.5, 0.8333, 0.4101], ["Si", 0.5, 0.3333, 0.4101], ["Si", 0.6667, 0.6667, 0.4101], ["Si", 0.8333, 0.0, 0.4101], ["Si", 0.6667, 0.1667, 0.4101], ["Si", 0.8333, 0.5, 0.4101], ["Si", 0.0, 0.8333, 0.4101], ["Si", 0.0, 0.3333, 0.4101], ["C", 1.0, 0.5, 0.3972], ["C", 0.1667, 0.8333, 0.3972], ["C", 0.0, 0.0, 0.3972], ["C", 0.1667, 0.3333, 0.3972], ["C", 0.3333, 0.6667, 0.3972], ["C", 0.3333, 0.1667, 0.3972], ["C", 0.5, 0.5, 0.3972], ["C", 0.6667, 0.8333, 0.3972], ["C", 0.5, 1.0, 0.3972], ["C", 0.6667, 0.3333, 0.3972], ["C", 0.8333, 0.6667, 0.3972], ["C", 0.8333, 0.1667, 0.3972], ["Si", 1.0, 0.5, 0.3581], ["Si", 0.1667, 0.8333, 0.3581], ["Si", 0.0, 0.0, 0.3581], ["Si", 0.1667, 0.3333, 0.3581], ["Si", 0.3333, 0.6667, 0.3581], ["Si", 0.3333, 0.1667, 0.3581], ["Si", 0.5, 0.5, 0.3581], ["Si", 0.6667, 0.8333, 0.3581], ["Si", 0.5, 1.0, 0.3581], ["Si", 0.6667, 0.3333, 0.3581], ["Si", 0.8333, 0.6667, 0.3581], ["Si", 0.8333, 0.1667, 0.3581], ["C", 0.1667, 0.6667, 0.3451], ["C", 0.3333, 0.0, 0.3451], ["C", 0.1667, 0.1667, 0.3451], ["C", 0.3333, 0.5, 0.3451], ["C", 0.5, 0.8333, 0.3451], ["C", 0.5, 0.3333, 0.3451], ["C", 0.6667, 0.6667, 0.3451], ["C", 0.8333, 0.0, 0.3451], ["C", 0.6667, 0.1667, 0.3451], ["C", 0.8333, 0.5, 0.3451], ["C", 0.0, 0.8333, 0.3451], ["C", 0.0, 0.3333, 0.3451], ["H", 0.1667, 0.6667, 0.3229], ["H", 0.3333, 0.0, 0.3229], ["H", 0.1667, 0.1667, 0.3229], ["H", 0.3333, 0.5, 0.3229], ["H", 0.5, 0.8333, 0.3229], ["H", 0.5, 0.3333, 0.3229], ["H", 0.6667, 0.6667, 0.3229], ["H", 0.8333, 0.0, 0.3229], ["H", 0.6667, 0.1667, 0.3229], ["H", 0.8333, 0.5, 0.3229], ["H", 0.0, 0.8333, 0.3229], ["H", 0.0, 0.3333, 0.3229], ["Si", 0.9988, 0.4974, 0.9989], ["Si", 0.1692, 0.8378, 0.9989], ["Si", 0.0026, 0.0059, 0.0012], ["Si", 0.1617, 0.3336, 0.0013], ["Si", 0.3374, 0.6659, 0.9967], ["Si", 0.3316, 0.1757, 0.0003], ["Si", 0.5114, 0.5035, 0.9994], ["Si", 0.6762, 0.8336, 0.0003], ["Si", 0.5018, 0.9964, 0.0004], ["Si", 0.662, 0.3254, 0.9995], ["Si", 0.8405, 0.671, 0.9995], ["Si", 0.8302, 0.1622, 0.9995], ["C", 0.1683, 0.6674, 0.0109], ["C", 0.3353, 0.0043, 0.0117], ["C", 0.1667, 0.1705, 0.0143], ["C", 0.3374, 0.5001, 0.0114], ["C", 0.5028, 0.8301, 0.0122], ["C", 0.5021, 0.3346, 0.0133], ["C", 0.6734, 0.6677, 0.0133], ["C", 0.8352, 0.0016, 0.0139], ["C", 0.6659, 0.1635, 0.0131], ["C", 0.8321, 0.4981, 0.0115], ["C", 0.004, 0.8368, 0.0129], ["C", 0.9955, 0.3325, 0.0133], ["Si", 0.1672, 0.6668, 0.051], ["Si", 0.3335, 0.0007, 0.0515], ["Si", 0.1668, 0.1675, 0.0526], ["Si", 0.3345, 0.5006, 0.0512], ["Si", 0.5002, 0.8322, 0.0515], ["Si", 0.5004, 0.3337, 0.0521], ["Si", 0.6678, 0.6667, 0.0521], ["Si", 0.8334, 0.0004, 0.0523], ["Si", 0.6666, 0.1661, 0.052], ["Si", 0.833, 0.4996, 0.0514], ["Si", 0.0006, 0.8336, 0.0519], ["Si", 0.9988, 0.3332, 0.0521], ["C", 0.1667, 0.5, 0.0649], ["C", 0.3333, 0.8333, 0.0649], ["C", 0.1667, 1.0, 0.0649], ["C", 0.3333, 0.3333, 0.0649], ["C", 0.5, 0.6667, 0.0649], ["C", 0.5, 0.1667, 0.0649], ["C", 0.6667, 0.5, 0.0649], ["C", 0.8333, 0.8333, 0.0649], ["C", 0.6667, 1.0, 0.0649], ["C", 0.8333, 0.3333, 0.0649], ["C", 0.0, 0.6667, 0.0649], ["C", 0.0, 0.1667, 0.0649], ["Si", 0.1667, 0.5, 0.104], ["Si", 0.3333, 0.8333, 0.104], ["Si", 0.1667, 1.0, 0.104], ["Si", 0.3333, 0.3333, 0.104], ["Si", 0.5, 0.6667, 0.104], ["Si", 0.5, 0.1667, 0.104], ["Si", 0.6667, 0.5, 0.104], ["Si", 0.8333, 0.8333, 0.104], ["Si", 0.6667, 1.0, 0.104], ["Si", 0.8333, 0.3333, 0.104], ["Si", 0.0, 0.6667, 0.104], ["Si", 0.0, 0.1667, 0.104], ["C", 0.1667, 0.6667, 0.1171], ["C", 0.3333, 0.0, 0.1171], ["C", 0.1667, 0.1667, 0.1171], ["C", 0.3333, 0.5, 0.1171], ["C", 0.5, 0.8333, 0.1171], ["C", 0.5, 0.3333, 0.1171], ["C", 0.6667, 0.6667, 0.1171], ["C", 0.8333, 0.0, 0.1171], ["C", 0.6667, 0.1667, 0.1171], ["C", 0.8333, 0.5, 0.1171], ["C", 0.0, 0.8333, 0.1171], ["C", 0.0, 0.3333, 0.1171], ["Si", 0.1667, 0.6667, 0.1561], ["Si", 0.3333, 0.0, 0.1561], ["Si", 0.1667, 0.1667, 0.1561], ["Si", 0.3333, 0.5, 0.1561], ["Si", 0.5, 0.8333, 0.1561], ["Si", 0.5, 0.3333, 0.1561], ["Si", 0.6667, 0.6667, 0.1561], ["Si", 0.8333, 0.0, 0.1561], ["Si", 0.6667, 0.1667, 0.1561], ["Si", 0.8333, 0.5, 0.1561], ["Si", 0.0, 0.8333, 0.1561], ["Si", 0.0, 0.3333, 0.1561], ["C", 1.0, 0.5, 0.1689], ["C", 0.1667, 0.8333, 0.1689], ["C", 0.0, 0.0, 0.1689], ["C", 0.1667, 0.3333, 0.1689], ["C", 0.3333, 0.6667, 0.1689], ["C", 0.3333, 0.1667, 0.1689], ["C", 0.5, 0.5, 0.1689], ["C", 0.6667, 0.8333, 0.1689], ["C", 0.5, 1.0, 0.1689], ["C", 0.6667, 0.3333, 0.1689], ["C", 0.8333, 0.6667, 0.1689], ["C", 0.8333, 0.1667, 0.1689], ["Si", 1.0, 0.5, 0.2081], ["Si", 0.1667, 0.8333, 0.2081], ["Si", 0.0, 0.0, 0.2081], ["Si", 0.1667, 0.3333, 0.2081], ["Si", 0.3333, 0.6667, 0.2081], ["Si", 0.3333, 0.1667, 0.2081], ["Si", 0.5, 0.5, 0.2081], ["Si", 0.6667, 0.8333, 0.2081], ["Si", 0.5, 1.0, 0.2081], ["Si", 0.6667, 0.3333, 0.2081], ["Si", 0.8333, 0.6667, 0.2081], ["Si", 0.8333, 0.1667, 0.2081], ["C", 0.1667, 0.6667, 0.2211], ["C", 0.3333, 0.0, 0.2211], ["C", 0.1667, 0.1667, 0.2211], ["C", 0.3333, 0.5, 0.2211], ["C", 0.5, 0.8333, 0.2211], ["C", 0.5, 0.3333, 0.2211], ["C", 0.6667, 0.6667, 0.2211], ["C", 0.8333, 0.0, 0.2211], ["C", 0.6667, 0.1667, 0.2211], ["C", 0.8333, 0.5, 0.2211], ["C", 0.0, 0.8333, 0.2211], ["C", 0.0, 0.3333, 0.2211], ["H", 0.1667, 0.6667, 0.2432], ["H", 0.3333, 0.0, 0.2432], ["H", 0.1667, 0.1667, 0.2432], ["H", 0.3333, 0.5, 0.2432], ["H", 0.5, 0.8333, 0.2432], ["H", 0.5, 0.3333, 0.2432], ["H", 0.6667, 0.6667, 0.2432], ["H", 0.8333, 0.0, 0.2432], ["H", 0.6667, 0.1667, 0.2432], ["H", 0.8333, 0.5, 0.2432], ["H", 0.0, 0.8333, 0.2432], ["H", 0.0, 0.3333, 0.2432], ["N", 0.9422, 0.4458, 0.7663], ["O", 0.5885, 0.0096, 0.6528], ["La", 0.1229, 0.0963, 0.8135], ["La", 0.5835, 0.827, 0.6264], ["O", 0.0665, 0.9751, 0.8528], ["La", 0.3627, 0.995, 0.7646], ["O", 0.1394, 0.3318, 0.9677], ["O", 0.8593, 0.6809, 0.9652], ["N", 0.5187, 0.7604, 0.841], ["N", 0.4539, 0.1429, 0.8485], ["O", 0.1459, 0.7324, 0.6548], ["La", 0.5893, 0.4604, 0.6345], ["O", 0.1494, 0.5242, 0.7021], ["O", 0.9864, 0.485, 0.6013], ["La", 0.611, 0.9438, 0.6962], ["O", 0.5029, 0.5456, 0.7861], ["O", 0.5203, 0.0013, 0.5993], ["O", 0.5022, 0.5329, 0.5996], ["O", 0.0118, 0.0084, 0.6022], ["O", 0.644, 0.305, 0.9657], ["La", 0.7419, 0.6972, 0.7002], ["La", 0.7199, 0.4902, 0.9363], ["O", 0.5344, 0.0129, 0.9027], ["La", 0.221, 0.7835, 0.6995], ["La", 0.7132, 0.0324, 0.8218], ["O", 0.7036, 0.492, 0.8572], ["N", 0.1351, 0.9847, 0.7742], ["O", 0.5154, 0.4803, 0.6891], ["La", 0.9489, 0.7218, 0.8601], ["O", 0.7848, 0.7103, 0.9028], ["La", 0.1679, 0.6702, 0.936], ["O", 0.398, 0.6688, 0.9009], ["O", 0.3508, 0.6886, 0.6004], ["O", 0.1716, 0.8479, 0.9642], ["O", 0.8144, 0.6664, 0.6008], ["La", 0.182, 0.5157, 0.7514], ["La", 0.0498, 0.2487, 0.6874], ["O", 0.7374, 0.8565, 0.6685], ["O", 0.5999, 0.0139, 0.7791], ["O", 0.6899, 0.4142, 0.7245], ["La", 0.972, 0.7217, 0.7631], ["O", 0.9399, 0.6683, 0.8134], ["La", 0.6112, 0.7899, 0.7653], ["La", 0.9916, 0.0684, 0.7495], ["O", 0.5018, 0.9863, 0.9664], ["N", 0.1849, 0.0474, 0.6568], ["La", 0.6717, 0.2531, 0.8783], ["Sc", 0.3884, 0.5636, 0.8181], ["La", 0.067, 0.3912, 0.8754], ["La", 0.2843, 0.1644, 0.8767], ["La", 0.5469, 0.3568, 0.8202], ["Sc", 0.9688, 0.2958, 0.9411], ["La", 0.4778, 0.4167, 0.7441], ["La", 0.1745, 0.5315, 0.6332], ["La", 0.4084, 0.0891, 0.9382], ["O", 0.4097, 0.703, 0.6618], ["La", 0.3562, 0.9942, 0.6325], ["N", 0.244, 0.356, 0.6585], ["La", 0.3613, 0.2104, 0.6876], ["N", 0.1087, 0.2807, 0.9104], ["O", 0.1223, 0.6458, 0.8653], ["N", 0.3407, 0.664, 0.9608], ["O", 0.2105, 0.7524, 0.7509], ["O", 0.0096, 0.0202, 0.968], ["O", 0.2016, 0.9384, 0.9079], ["N", 0.8405, 0.2555, 0.8455], ["O", 0.6592, 0.3437, 0.5995], ["O", 0.4833, 0.3238, 0.9098], ["La", 0.9776, 0.4737, 0.8142], ["O", 0.3244, 0.198, 0.9667], ["O", 0.5101, 0.2554, 0.7733], ["O", 0.8045, 0.5863, 0.6612], ["O", 0.4157, 0.0195, 0.7154], ["O", 0.9946, 0.4882, 0.9642], ["O", 0.5386, 0.5085, 0.9657], ["O", 0.2037, 0.52, 0.8013], ["O", 0.8973, 0.3893, 0.9094], ["O", 0.7011, 0.8336, 0.9671], ["Sc", 0.1801, 0.1893, 0.6255], ["O", 0.5256, 0.2378, 0.6536], ["La", 0.7493, 0.2391, 0.6295], ["La", 0.9816, 0.8877, 0.9336], ["N", 0.226, 0.3, 0.7266], ["O", 0.1674, 0.8409, 0.6006], ["O", 0.9839, 0.7085, 0.7114], ["La", 0.7252, 0.2522, 0.7514], ["La", 0.3264, 0.4087, 0.9386], ["La", 0.9851, 0.8009, 0.6349], ["O", 0.828, 0.1396, 0.5992], ["O", 0.1653, 0.3394, 0.6002], ["O", 0.3332, 0.1745, 0.6015], ["N", 0.8199, 0.8224, 0.745], ["La", 0.5613, 0.8501, 0.9364], ["O", 0.9085, 0.0647, 0.7956], ["Sc", 0.3667, 0.5455, 0.6893], ["O", 0.822, 0.1534, 0.9657], ["La", 0.556, 0.6014, 0.8752], ["La", 0.3759, 0.8344, 0.8691], ["La", 0.8854, 0.48, 0.6924], ["N", 0.3672, 0.3959, 0.8444], ["N", 0.4968, 0.6972, 0.7233], ["O", 0.8196, 0.1376, 0.72], ["O", 0.9396, 0.3486, 0.6606]]}, "structure_after_r2scan": {"lattice_angstrom": [[9.228, 5.328, 0.0], [-9.228, 5.328, 0.0], [0.0, 0.0, 48.404]], "sites_fractional": [["Si", 0.9956, 0.4972, 0.5676], ["Si", 0.1639, 0.8322, 0.5668], ["Si", 0.002, 0.9986, 0.5679], ["Si", 0.1643, 0.3327, 0.5666], ["Si", 0.3299, 0.6664, 0.5669], ["Si", 0.3337, 0.1687, 0.5675], ["Si", 0.4958, 0.5055, 0.5669], ["Si", 0.6681, 0.834, 0.5568], ["Si", 0.5047, 0.0035, 0.566], ["Si", 0.6656, 0.337, 0.5664], ["Si", 0.8305, 0.667, 0.5671], ["Si", 0.8342, 0.165, 0.5659], ["C", 0.1644, 0.6659, 0.5539], ["C", 0.3345, 0.0009, 0.5542], ["C", 0.1661, 0.166, 0.5539], ["C", 0.33, 0.5011, 0.5534], ["C", 0.4992, 0.8333, 0.553], ["C", 0.4982, 0.3371, 0.5541], ["C", 0.665, 0.6657, 0.5523], ["C", 0.8365, 0.9999, 0.5527], ["C", 0.6684, 0.1699, 0.5532], ["C", 0.8322, 0.5019, 0.5536], ["C", 0.998, 0.8327, 0.5537], ["C", 0.9986, 0.3326, 0.5533], ["Si", 0.1655, 0.6656, 0.5148], ["Si", 0.3335, 0.0008, 0.5148], ["Si", 0.1668, 0.1662, 0.5148], ["Si", 0.3319, 0.4994, 0.5145], ["Si", 0.4988, 0.8329, 0.5132], ["Si", 0.4989, 0.3337, 0.5148], ["Si", 0.6665, 0.6654, 0.5131], ["Si", 0.8353, 0.0007, 0.5132], ["Si", 0.6671, 0.1682, 0.5144], ["Si", 0.8338, 0.5005, 0.5147], ["Si", 0.0, 0.8331, 0.5147], ["Si", 0.9997, 0.3337, 0.5145], ["C", 0.1667, 0.5, 0.5012], ["C", 0.3333, 0.8333, 0.5012], ["C", 0.1667, 1.0, 0.5012], ["C", 0.3333, 0.3333, 0.5012], ["C", 0.5, 0.6667, 0.5012], ["C", 0.5, 0.1667, 0.5012], ["C", 0.6667, 0.5, 0.5012], ["C", 0.8333, 0.8333, 0.5012], ["C", 0.6667, 1.0, 0.5012], ["C", 0.8333, 0.3333, 0.5012], ["C", 0.0, 0.6667, 0.5012], ["C", 0.0, 0.1667, 0.5012], ["Si", 0.1667, 0.5, 0.4621], ["Si", 0.3333, 0.8333, 0.4621], ["Si", 0.1667, 1.0, 0.4621], ["Si", 0.3333, 0.3333, 0.4621], ["Si", 0.5, 0.6667, 0.4621], ["Si", 0.5, 0.1667, 0.4621], ["Si", 0.6667, 0.5, 0.4621], ["Si", 0.8333, 0.8333, 0.4621], ["Si", 0.6667, 1.0, 0.4621], ["Si", 0.8333, 0.3333, 0.4621], ["Si", 0.0, 0.6667, 0.4621], ["Si", 0.0, 0.1667, 0.4621], ["C", 0.1667, 0.6667, 0.4491], ["C", 0.3333, 0.0, 0.4491], ["C", 0.1667, 0.1667, 0.4491], ["C", 0.3333, 0.5, 0.4491], ["C", 0.5, 0.8333, 0.4491], ["C", 0.5, 0.3333, 0.4491], ["C", 0.6667, 0.6667, 0.4491], ["C", 0.8333, 0.0, 0.4491], ["C", 0.6667, 0.1667, 0.4491], ["C", 0.8333, 0.5, 0.4491], ["C", 0.0, 0.8333, 0.4491], ["C", 0.0, 0.3333, 0.4491], ["Si", 0.1667, 0.6667, 0.4101], ["Si", 0.3333, 0.0, 0.4101], ["Si", 0.1667, 0.1667, 0.4101], ["Si", 0.3333, 0.5, 0.4101], ["Si", 0.5, 0.8333, 0.4101], ["Si", 0.5, 0.3333, 0.4101], ["Si", 0.6667, 0.6667, 0.4101], ["Si", 0.8333, 0.0, 0.4101], ["Si", 0.6667, 0.1667, 0.4101], ["Si", 0.8333, 0.5, 0.4101], ["Si", 0.0, 0.8333, 0.4101], ["Si", 0.0, 0.3333, 0.4101], ["C", 1.0, 0.5, 0.3972], ["C", 0.1667, 0.8333, 0.3972], ["C", 0.0, 0.0, 0.3972], ["C", 0.1667, 0.3333, 0.3972], ["C", 0.3333, 0.6667, 0.3972], ["C", 0.3333, 0.1667, 0.3972], ["C", 0.5, 0.5, 0.3972], ["C", 0.6667, 0.8333, 0.3972], ["C", 0.5, 1.0, 0.3972], ["C", 0.6667, 0.3333, 0.3972], ["C", 0.8333, 0.6667, 0.3972], ["C", 0.8333, 0.1667, 0.3972], ["Si", 1.0, 0.5, 0.3581], ["Si", 0.1667, 0.8333, 0.3581], ["Si", 0.0, 0.0, 0.3581], ["Si", 0.1667, 0.3333, 0.3581], ["Si", 0.3333, 0.6667, 0.3581], ["Si", 0.3333, 0.1667, 0.3581], ["Si", 0.5, 0.5, 0.3581], ["Si", 0.6667, 0.8333, 0.3581], ["Si", 0.5, 1.0, 0.3581], ["Si", 0.6667, 0.3333, 0.3581], ["Si", 0.8333, 0.6667, 0.3581], ["Si", 0.8333, 0.1667, 0.3581], ["C", 0.1667, 0.6667, 0.3451], ["C", 0.3333, 0.0, 0.3451], ["C", 0.1667, 0.1667, 0.3451], ["C", 0.3333, 0.5, 0.3451], ["C", 0.5, 0.8333, 0.3451], ["C", 0.5, 0.3333, 0.3451], ["C", 0.6667, 0.6667, 0.3451], ["C", 0.8333, 0.0, 0.3451], ["C", 0.6667, 0.1667, 0.3451], ["C", 0.8333, 0.5, 0.3451], ["C", 0.0, 0.8333, 0.3451], ["C", 0.0, 0.3333, 0.3451], ["H", 0.1667, 0.6667, 0.3229], ["H", 0.3333, 0.0, 0.3229], ["H", 0.1667, 0.1667, 0.3229], ["H", 0.3333, 0.5, 0.3229], ["H", 0.5, 0.8333, 0.3229], ["H", 0.5, 0.3333, 0.3229], ["H", 0.6667, 0.6667, 0.3229], ["H", 0.8333, 0.0, 0.3229], ["H", 0.6667, 0.1667, 0.3229], ["H", 0.8333, 0.5, 0.3229], ["H", 0.0, 0.8333, 0.3229], ["H", 0.0, 0.3333, 0.3229], ["Si", 0.9963, 0.4958, 0.9994], ["Si", 0.1674, 0.8369, 0.999], ["Si", 0.0018, 0.0052, 0.0014], ["Si", 0.1601, 0.3317, 0.0014], ["Si", 0.3347, 0.664, 0.9968], ["Si", 0.3308, 0.1758, 0.0008], ["Si", 0.5097, 0.5021, 0.9995], ["Si", 0.6765, 0.833, 0.0002], ["Si", 0.5008, 0.996, 0.0004], ["Si", 0.66, 0.3237, 0.0001], ["Si", 0.8378, 0.6679, 0.9996], ["Si", 0.8284, 0.1603, 0.0001], ["C", 0.1665, 0.6664, 0.0109], ["C", 0.3342, 0.0036, 0.0117], ["C", 0.1655, 0.1694, 0.0145], ["C", 0.3357, 0.4988, 0.0113], ["C", 0.502, 0.8293, 0.0118], ["C", 0.5011, 0.3342, 0.0137], ["C", 0.6718, 0.6666, 0.0133], ["C", 0.8345, 0.0003, 0.0141], ["C", 0.6646, 0.1622, 0.0135], ["C", 0.8305, 0.4964, 0.0118], ["C", 0.0019, 0.8351, 0.0127], ["C", 0.9946, 0.3315, 0.0135], ["Si", 0.1668, 0.6665, 0.0511], ["Si", 0.3334, 0.0008, 0.0515], ["Si", 0.1665, 0.1673, 0.0527], ["Si", 0.3342, 0.5002, 0.0512], ["Si", 0.5003, 0.832, 0.0514], ["Si", 0.5002, 0.3337, 0.0522], ["Si", 0.6676, 0.6665, 0.052], ["Si", 0.8333, 0.0001, 0.0524], ["Si", 0.6663, 0.1658, 0.0521], ["Si", 0.8326, 0.4991, 0.0515], ["Si", 0.0002, 0.8334, 0.0518], ["Si", 0.9984, 0.3328, 0.0521], ["C", 0.1667, 0.5, 0.0649], ["C", 0.3333, 0.8333, 0.0649], ["C", 0.1667, 1.0, 0.0649], ["C", 0.3333, 0.3333, 0.0649], ["C", 0.5, 0.6667, 0.0649], ["C", 0.5, 0.1667, 0.0649], ["C", 0.6667, 0.5, 0.0649], ["C", 0.8333, 0.8333, 0.0649], ["C", 0.6667, 1.0, 0.0649], ["C", 0.8333, 0.3333, 0.0649], ["C", 0.0, 0.6667, 0.0649], ["C", 0.0, 0.1667, 0.0649], ["Si", 0.1667, 0.5, 0.104], ["Si", 0.3333, 0.8333, 0.104], ["Si", 0.1667, 1.0, 0.104], ["Si", 0.3333, 0.3333, 0.104], ["Si", 0.5, 0.6667, 0.104], ["Si", 0.5, 0.1667, 0.104], ["Si", 0.6667, 0.5, 0.104], ["Si", 0.8333, 0.8333, 0.104], ["Si", 0.6667, 1.0, 0.104], ["Si", 0.8333, 0.3333, 0.104], ["Si", 0.0, 0.6667, 0.104], ["Si", 0.0, 0.1667, 0.104], ["C", 0.1667, 0.6667, 0.1171], ["C", 0.3333, 0.0, 0.1171], ["C", 0.1667, 0.1667, 0.1171], ["C", 0.3333, 0.5, 0.1171], ["C", 0.5, 0.8333, 0.1171], ["C", 0.5, 0.3333, 0.1171], ["C", 0.6667, 0.6667, 0.1171], ["C", 0.8333, 0.0, 0.1171], ["C", 0.6667, 0.1667, 0.1171], ["C", 0.8333, 0.5, 0.1171], ["C", 0.0, 0.8333, 0.1171], ["C", 0.0, 0.3333, 0.1171], ["Si", 0.1667, 0.6667, 0.1561], ["Si", 0.3333, 0.0, 0.1561], ["Si", 0.1667, 0.1667, 0.1561], ["Si", 0.3333, 0.5, 0.1561], ["Si", 0.5, 0.8333, 0.1561], ["Si", 0.5, 0.3333, 0.1561], ["Si", 0.6667, 0.6667, 0.1561], ["Si", 0.8333, 0.0, 0.1561], ["Si", 0.6667, 0.1667, 0.1561], ["Si", 0.8333, 0.5, 0.1561], ["Si", 0.0, 0.8333, 0.1561], ["Si", 0.0, 0.3333, 0.1561], ["C", 1.0, 0.5, 0.1689], ["C", 0.1667, 0.8333, 0.1689], ["C", 0.0, 0.0, 0.1689], ["C", 0.1667, 0.3333, 0.1689], ["C", 0.3333, 0.6667, 0.1689], ["C", 0.3333, 0.1667, 0.1689], ["C", 0.5, 0.5, 0.1689], ["C", 0.6667, 0.8333, 0.1689], ["C", 0.5, 1.0, 0.1689], ["C", 0.6667, 0.3333, 0.1689], ["C", 0.8333, 0.6667, 0.1689], ["C", 0.8333, 0.1667, 0.1689], ["Si", 1.0, 0.5, 0.2081], ["Si", 0.1667, 0.8333, 0.2081], ["Si", 0.0, 0.0, 0.2081], ["Si", 0.1667, 0.3333, 0.2081], ["Si", 0.3333, 0.6667, 0.2081], ["Si", 0.3333, 0.1667, 0.2081], ["Si", 0.5, 0.5, 0.2081], ["Si", 0.6667, 0.8333, 0.2081], ["Si", 0.5, 1.0, 0.2081], ["Si", 0.6667, 0.3333, 0.2081], ["Si", 0.8333, 0.6667, 0.2081], ["Si", 0.8333, 0.1667, 0.2081], ["C", 0.1667, 0.6667, 0.2211], ["C", 0.3333, 0.0, 0.2211], ["C", 0.1667, 0.1667, 0.2211], ["C", 0.3333, 0.5, 0.2211], ["C", 0.5, 0.8333, 0.2211], ["C", 0.5, 0.3333, 0.2211], ["C", 0.6667, 0.6667, 0.2211], ["C", 0.8333, 0.0, 0.2211], ["C", 0.6667, 0.1667, 0.2211], ["C", 0.8333, 0.5, 0.2211], ["C", 0.0, 0.8333, 0.2211], ["C", 0.0, 0.3333, 0.2211], ["H", 0.1667, 0.6667, 0.2432], ["H", 0.3333, 0.0, 0.2432], ["H", 0.1667, 0.1667, 0.2432], ["H", 0.3333, 0.5, 0.2432], ["H", 0.5, 0.8333, 0.2432], ["H", 0.5, 0.3333, 0.2432], ["H", 0.6667, 0.6667, 0.2432], ["H", 0.8333, 0.0, 0.2432], ["H", 0.6667, 0.1667, 0.2432], ["H", 0.8333, 0.5, 0.2432], ["H", 0.0, 0.8333, 0.2432], ["H", 0.0, 0.3333, 0.2432], ["N", 0.9297, 0.4081, 0.7653], ["O", 0.5753, 0.9778, 0.6529], ["La", 0.1393, 0.0698, 0.8127], ["La", 0.5698, 0.793, 0.6265], ["O", 0.0426, 0.9483, 0.8515], ["La", 0.3567, 0.9602, 0.7641], ["O", 0.1362, 0.3302, 0.9679], ["O", 0.8549, 0.672, 0.9652], ["N", 0.5159, 0.7338, 0.8404], ["N", 0.4272, 0.1225, 0.8485], ["O", 0.1416, 0.7143, 0.6543], ["La", 0.5719, 0.4353, 0.6345], ["O", 0.1387, 0.494, 0.7014], ["O", 0.9886, 0.4861, 0.6009], ["La", 0.5996, 0.9127, 0.6957], ["O", 0.4798, 0.5123, 0.7848], ["O", 0.5208, 0.9969, 0.5994], ["O", 0.5039, 0.5368, 0.6], ["O", 0.0051, 0.9996, 0.6018], ["O", 0.6399, 0.3008, 0.9665], ["La", 0.7287, 0.6649, 0.7003], ["La", 0.7188, 0.4785, 0.936], ["O", 0.5156, 0.9908, 0.9027], ["La", 0.2111, 0.7541, 0.6994], ["La", 0.7273, 0.0026, 0.8215], ["O", 0.6959, 0.4668, 0.8561], ["N", 0.13, 0.9526, 0.7728], ["O", 0.5035, 0.4511, 0.6881], ["La", 0.941, 0.6983, 0.8601], ["O", 0.7861, 0.6875, 0.9019], ["La", 0.1597, 0.6671, 0.9362], ["O", 0.4143, 0.659, 0.9015], ["O", 0.342, 0.6814, 0.6007], ["O", 0.169, 0.8461, 0.9644], ["O", 0.8092, 0.6688, 0.6002], ["La", 0.1733, 0.4825, 0.7513], ["La", 0.0359, 0.2211, 0.6869], ["O", 0.728, 0.8211, 0.6669], ["O", 0.6032, 0.9871, 0.7795], ["O", 0.68, 0.3879, 0.7243], ["La", 0.9624, 0.6894, 0.7629], ["O", 0.9412, 0.6362, 0.8135], ["La", 0.5936, 0.7558, 0.7647], ["La", 0.9847, 0.0377, 0.7497], ["O", 0.4981, 0.9847, 0.9664], ["N", 0.1722, 0.0236, 0.6557], ["La", 0.6518, 0.2259, 0.8779], ["Sc", 0.3779, 0.5384, 0.818], ["La", 0.0451, 0.3792, 0.8763], ["La", 0.264, 0.1487, 0.8768], ["La", 0.5351, 0.3309, 0.82], ["Sc", 0.9614, 0.296, 0.9426], ["La", 0.4643, 0.3832, 0.7434], ["La", 0.1615, 0.5087, 0.6328], ["La", 0.3972, 0.0847, 0.9394], ["O", 0.403, 0.673, 0.6612], ["La", 0.3441, 0.9668, 0.632], ["N", 0.2337, 0.3292, 0.6587], ["La", 0.3441, 0.1833, 0.6865], ["N", 0.1019, 0.2942, 0.911], ["O", 0.1235, 0.6428, 0.8744], ["N", 0.3335, 0.6596, 0.9607], ["O", 0.2011, 0.7201, 0.7507], ["O", 0.0112, 0.0224, 0.9682], ["O", 0.1876, 0.9536, 0.91], ["N", 0.8159, 0.2191, 0.8457], ["O", 0.6598, 0.3377, 0.6], ["O", 0.4734, 0.3175, 0.9092], ["La", 0.9588, 0.4314, 0.8122], ["O", 0.324, 0.2011, 0.9674], ["O", 0.4959, 0.2223, 0.773], ["O", 0.7916, 0.5549, 0.6606], ["O", 0.4118, 0.986, 0.7159], ["O", 0.9885, 0.485, 0.9644], ["O", 0.5347, 0.5075, 0.9656], ["O", 0.1928, 0.5002, 0.8019], ["O", 0.8691, 0.3699, 0.9101], ["O", 0.7036, 0.833, 0.9669], ["Sc", 0.1711, 0.1702, 0.6247], ["O", 0.5126, 0.2114, 0.653], ["La", 0.7297, 0.2102, 0.6294], ["La", 0.966, 0.8797, 0.9351], ["N", 0.2122, 0.2696, 0.727], ["O", 0.1587, 0.8341, 0.6003], ["O", 0.973, 0.6796, 0.7113], ["La", 0.7112, 0.2188, 0.7501], ["La", 0.3253, 0.4111, 0.9391], ["La", 0.973, 0.7808, 0.6354], ["O", 0.8316, 0.139, 0.5987], ["O", 0.1656, 0.3313, 0.6002], ["O", 0.3331, 0.1702, 0.6017], ["N", 0.8048, 0.7897, 0.746], ["La", 0.5547, 0.8421, 0.9375], ["O", 0.9367, 0.0681, 0.7958], ["Sc", 0.3543, 0.5151, 0.6888], ["O", 0.8179, 0.1495, 0.9664], ["La", 0.5516, 0.5741, 0.8756], ["La", 0.3774, 0.8102, 0.8689], ["La", 0.8728, 0.4501, 0.6919], ["N", 0.3619, 0.3765, 0.8439], ["N", 0.4807, 0.6624, 0.7232], ["O", 0.804, 0.11, 0.718], ["O", 0.9273, 0.3206, 0.6598]]}, "definitions": "The barrier for holes is the channel's valence edge less the insulator's, and that for electrons is the insulator's conduction edge less the channel's. By our own rule, the glass's valence edge passes over one filled level for every 20 anions, which in oxides usually puts it 0.2 to 0.7 eV under the highest, and with nitrogen can put it further. Its conduction edge passes over up to as many empty levels that are spread over fewer than ten atoms.", "run_times": ["r²SCAN and HSE06 on the channel's crystal (8 atoms): 8 s on 16 vCPUs (Intel Xeon).", "melt, quench and vibrations of the glass with PET-MAD, 6 runs (92 atoms): 1,493 to 1,580 s each on 4 vCPUs (AMD EPYC).", "r²SCAN relaxation of the glass in the DFT code, 6 runs (92 atoms): 249 to 747 s each on 16 vCPUs (AMD EPYC, Intel Xeon).", "levels of the glass in the DFT code, once with HSE06 and twice with dielectric-dependent PBE0, 6 runs (92 atoms): 270 to 1,005 s each on 16 vCPUs (AMD EPYC, Intel Xeon).", "melt and quench of the insulator on the channel with PET-MAD, 10 runs (271 atoms): 1,049 to 1,823 s each on 16 vCPUs (AMD EPYC).", "r²SCAN relaxation of the stack in the DFT code, 10 runs (367 atoms): 243 to 1,131 s each on 16 vCPUs (AMD EPYC, Intel Xeon)."]}